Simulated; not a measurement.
{"film": "amorphous Ga–Zn oxide (Ga:Zn = 2:1)", "defect": "one added H", "method": "Plane-wave PAW DFT in VASP 6.6.1, with the potentials In_d, Ga_d_GW, Zn, O and H, at 450 eV, in a periodic amorphous cell of about 72 metal atoms, made self-consistent at the one k-point (¼, ¼, ¼). Each run begins with a rough one in PBEsol, which in a charged cell gives a BRMIX warning, as it starts from neutral atoms. Every run is a single point at a structure that r²SCAN relaxed in our DFT code, in a cell that a learned potential had quenched. A defect's structure is a minimum from a search about one site. It needn't be the lowest there, nor its charge the stable one. The cell has one defect for about 100 O, and a uniform background cancels any charge. Its O are matched to the perfect film's by the least movement, which also names any vacant site, and a distance from the defect is from the nearest of that site and its H. The O K edge is the absorption of X-rays by one O's 1s electron, in the dipole approximation, as the mean of three polarisations. The cell is made self-consistent, without spin, with a whole 1s electron or half of one taken from that O and from the cell, in the meta-GGA r²SCAN or LAK. With that density held, the empty levels are found at four special k-points. A line's energy is its level, plus the cost in total energy of the whole hole in the same functional, plus one constant for each method, which puts crystalline ZnO's highest peak at 537.6 eV, the median of seven published spectra, which span 1.1 eV. Lines are Gaussians, 1 eV wide at half height, and there are no vibrations or excitations of a second electron. Everything is for 528 to 548 eV. The edge is where the cross-section first reaches 0.25 Mb, the mean energy is weighted by it, and a peak is a maximum that stands out by 3% of the highest. An initial-state shift is the depth of r²SCAN's 1s level with no hole, less the mean in the perfect cell. For that, the levels of the half of the atoms that lie furthest from the defect are aligned with the perfect cell's. The O is the hydroxyl's, or at a vacancy the one within 4 Å whose level the vacancy changes most, up or down. It's compared with the O at the same site of the perfect film. A film's spectrum would be the mean over all its O. The initial-state shifts aren't corrected for the charged defect's periodic images or background. In, Ga and Zn count as bonded to O within 2.65, 2.35 and 2.5 Å, and to H within 2.45, 2.2 and 2.25, and H to O within 1.3.", "film's_making": "The film is modelled by 8 cubic, periodic and stoichiometric cells of 168 atoms, with no surface and no hydrogen of their own. A learned potential cooled each from a melt, at 10 K/ps from 1,900 to 700 K, at no pressure. r²SCAN relaxed the cells to zero pressure, though a cube keeps a shear stress of about 1 GPa, and aged them: it put a vacancy (neutral, and +2) or a proton at each O, or a hydride beside each metal atom, relaxed, undid that and relaxed again, and kept any form that was over 0.04 eV lower with no O–O or metal–metal bond. A wider search can still find lower ones. A sputtered or ALD film isn't made so, and its structure may differ.", "known_errors": "At three sites in r²SCAN with a whole hole, a 3×3×3 mesh in place of the four k-points changed the cross-section by 1% on average, and moved the edge and peaks by at most 0.1 eV, though a faint peak can come or go. No larger cell was tried, and no second code has repeated a spectrum.", "lab_check": "Six measured peaks of crystalline β-Ga₂O₃, In₂O₃ and Mg(OH)₂ were compared with our nearest ones. On the scale that we had fixed beforehand, from the highest peaks of ZnO and MgO, r²SCAN's with a whole hole were 1.0 eV off on average, or 30% of the peaks' spacing, which misses our bar of 15%. That matched different peaks of MgO, so after seeing the spectra we set the scale here on ZnO alone. On it the miss is 0.5 eV (15%) with a whole hole in either functional, which is no fresh test. Half a hole does as well on the oxides, but gives no separate first peak in the hydroxide. The heights weren't checked, and we found no measured spectrum of a film like these or of a defect.", "series": "O K edges: added H atoms in amorphous Ga–Zn oxide (Ga:Zn = 2:1)", "cell": {"name": "cell 6, site 108", "atoms_with_no_defect": "Ga48 Zn24 O96", "side_Å": 12.84, "film's_density_g/cm³": 5.08}, "charge": "+1", "hydrogen_is": "a hydroxyl", "atoms_within_4_Å_of_the_defect_or_described_below,_by_their_numbers_in_this_cell,_xyz_in_Å": "H 168: 0.00 0.00 0.00; O 108: -0.40 0.76 -0.47; O 156: 0.14 -1.58 1.17; Ga 9: 0.79 2.22 -0.49; Zn 56: -0.74 0.01 -2.32; Ga 34: -1.26 -0.83 2.14; O 125: 0.88 -1.07 -2.35; O 139: 2.33 1.30 -0.96; O 147: -2.66 0.17 1.31; Ga 14: 0.22 -3.13 0.18; O 167: -2.65 -0.36 -1.88; Ga 12: 2.47 -0.15 -2.15; Ga 13: -3.25 0.64 -0.43; O 149: -0.88 -3.05 -1.30; O 140: -0.67 0.38 3.38; O 92: 3.01 -1.42 1.28; Zn 54: 1.69 -1.89 2.51; O 152: 0.82 3.37 0.88; O 105: -0.19 3.11 -1.86; Zn 58: -2.62 -2.43 -1.64; Ga 17: 0.48 -2.88 -2.64", "O": "atom 108", "is": "a hydroxyl's O", "neighbours_(and_how_many_O_each_metal_has)": "Ga at 1.88 Å (4 O), Zn at 2.02 Å (4 O); H at 0.980 Å", "from_the_defect_Å": 0.98, "in_the_perfect_film": "Ga at 1.83 Å (4 O), Zn at 1.93 Å (4 O), Ga at 2.10 Å (5 O)", "moved_from_there_Å": 0.51, "initial-state_shift_in_r²SCAN_eV": 0.95, "of_which_the_change_from_the_perfect_film_eV": 1.39, "absorption_in_the_perfect_film": {"cross-section_in_Mb_at_every_0.5_eV_from_528_eV": {"r²SCAN, whole hole": "0.00 0.00 0.00 0.00 0.00 0.01 0.07 0.17 0.39 0.70 0.92 1.00 0.93 0.78 0.63 0.56 0.57 0.58 0.55 0.54 0.64 0.85 0.94 0.82 0.67 0.59 0.54 0.49 0.47 0.47 0.45 0.43 0.46 0.46 0.39 0.35 0.36 0.36 0.36 0.37 0.37", "r²SCAN, half a hole": "0.00 0.00 0.00 0.00 0.00 0.02 0.08 0.19 0.38 0.58 0.77 0.93 0.97 0.89 0.76 0.72 0.71 0.63 0.55 0.55 0.72 0.99 1.07 0.96 0.87 0.83 0.74 0.67 0.63 0.57 0.51 0.54 0.58 0.52 0.45 0.45 0.45 0.43 0.43 0.43 0.43", "LAK, whole hole": "0.00 0.00 0.00 0.00 0.00 0.03 0.09 0.21 0.46 0.77 0.93 0.93 0.84 0.70 0.59 0.57 0.58 0.58 0.53 0.51 0.63 0.83 0.87 0.74 0.62 0.56 0.54 0.49 0.47 0.47 0.45 0.44 0.44 0.43 0.38 0.34 0.36 0.36 0.35 0.38 0.38"}, "peaks_in_eV_(and_Mb)": {"r²SCAN, whole hole": "533.5 (1.00), 538.9 (0.94), 544.2 (0.46)", "r²SCAN, half a hole": "533.9 (0.98), 538.9 (1.08), 544.0 (0.58)", "LAK, whole hole": "533.2 (0.95), 538.8 (0.89)"}, "edge_eV": {"r²SCAN, whole hole": 531.72, "r²SCAN, half a hole": 531.67, "LAK, whole hole": 531.61}, "mean_energy_eV": {"r²SCAN, whole hole": 538.72, "r²SCAN, half a hole": 539.06, "LAK, whole hole": 538.67}}, "absorption_with_the_defect": {"cross-section_in_Mb_at_every_0.5_eV_from_528_eV": {"r²SCAN, whole hole": "0.00 0.00 0.00 0.00 0.00 0.00 0.00 0.00 0.00 0.01 0.03 0.11 0.33 0.68 0.96 1.06 0.99 0.96 1.09 1.30 1.29 1.02 0.85 0.84 0.93 0.89 0.69 0.52 0.45 0.45 0.47 0.46 0.45 0.43 0.43 0.44 0.44 0.43 0.38 0.32 0.33", "r²SCAN, half a hole": "0.00 0.00 0.00 0.00 0.00 0.00 0.00 0.00 0.00 0.01 0.04 0.14 0.30 0.47 0.62 0.72 0.70 0.64 0.66 0.83 1.09 1.18 1.15 1.23 1.40 1.38 1.12 0.79 0.63 0.62 0.62 0.62 0.62 0.59 0.55 0.56 0.57 0.51 0.44 0.43 0.41", "LAK, whole hole": "0.00 0.00 0.00 0.00 0.00 0.00 0.00 0.00 0.00 0.01 0.04 0.12 0.36 0.74 1.00 1.05 0.97 0.95 1.08 1.22 1.19 0.94 0.79 0.80 0.89 0.89 0.70 0.51 0.43 0.44 0.47 0.47 0.46 0.44 0.43 0.44 0.43 0.41 0.36 0.31 0.32"}, "peaks_in_eV_(and_Mb)": {"r²SCAN, whole hole": "535.5 (1.06), 537.7 (1.34), 540.2 (0.94)", "r²SCAN, half a hole": "535.7 (0.73), 540.2 (1.43)", "LAK, whole hole": "535.3 (1.05), 537.7 (1.24), 540.2 (0.92), 543.2 (0.48)"}, "edge_eV": {"r²SCAN, whole hole": 533.86, "r²SCAN, half a hole": 533.87, "LAK, whole hole": 533.83}, "mean_energy_eV": {"r²SCAN, whole hole": 539.58, "r²SCAN, half a hole": 540.42, "LAK, whole hole": 539.55}}, "change_from_the_perfect_film_eV": {"edge": {"r²SCAN, whole hole": 2.14, "r²SCAN, half a hole": 2.2, "LAK, whole hole": 2.21}, "mean energy": {"r²SCAN, whole hole": 0.87, "r²SCAN, half a hole": 1.36, "LAK, whole hole": 0.88}}, "run_times": ["r²SCAN ground state, with core levels and field gradients, in VASP, 2 runs (168 to 169 atoms): 411 to 427 s each on 16 vCPUs (AMD EPYC, Intel Xeon).", "r²SCAN single point with a core hole, and its absorption at that density, in VASP, 2 runs (168 to 169 atoms): 1,448 to 1,906 s each on 16 vCPUs (Intel Xeon).", "r²SCAN single point with half a core hole, and its absorption at that density, in VASP, 2 runs (168 to 169 atoms): 1,728 to 1,734 s each on 16 vCPUs (AMD EPYC, Intel Xeon).", "LAK single point with a core hole, and its absorption at that density, in VASP, 2 runs (168 to 169 atoms): 1,660 to 1,947 s each on 16 vCPUs (AMD EPYC, Intel Xeon).", "LAK ground state, with core levels and field gradients, in VASP, 2 runs (168 to 169 atoms): 640 to 666 s each on 16 vCPUs (AMD EPYC, Intel Xeon)."]}